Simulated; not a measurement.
{"formula": "HgBeS2", "space_group": "Pna2_1", "property": "point defect", "of": {"defect": "Be vacancy"}, "method": {"name": "r²SCAN supercell at one k-point, searched from several starting structures in PBEsol, corrected for its size, and set against HSE06's band edges", "program": "VASP 6.6.1, with our DFT code for the band edges and the permittivity, and pydefect 0.10.1 for the correction"}, "notes": ["Charges from +4 to −2 were calculated, in a supercell of 64 atoms whose images lie 11.8 Å apart. There, at one mean-value k-point, away from Γ, VASP relaxed 45 defect structures with PBEsol, and then, with r²SCAN, the best at each charge that the defect held. A relaxation stops, often at its first step in the second functional, once it is predicted to gain under 4 meV more in the first or 8 meV in the second, and that gain is counted. One that runs out of steps may have up to 50 meV left. The size correction (after Kumagai and Oba) uses a static permittivity of 12.7 to 13.5 by axis.", "At a charge of 0 or above, the vacancy's holes can bond the anions around it in many ways. So further starting structures brought those anions together, or moved one towards the empty site. The most promising new structures, if any, were also relaxed in r²SCAN, and count where it finds them clearly lower. A still lower one isn't ruled out.", "The remaining notes are on the crystal's structure and ground state.", "The gap in r²SCAN is typically 20 to 30% too narrow, by our tests."], "caution": "Some of these results are doubtful; see the notes after them.", "values": {"host_band_gap_eV": 2.58, "stable_charges": [4, 2, 0, -2], "further_charges_may_be_stable": true, "transition_levels": [{"charges": "+4/+2", "above_valence_band_eV": 0.25, "below_conduction_band_eV": 2.33}, {"charges": "+2/0", "above_valence_band_eV": 0.69, "below_conduction_band_eV": 1.89}, {"charges": "0/-2", "above_valence_band_eV": 1.08, "below_conduction_band_eV": 1.49}], "formation_energy_with_fermi_level_at_valence_band_top_eV": {"+4": -0.22, "+2": 0.28, "0": 1.65, "-2": 3.82}, "formation_energy_with_fermi_level_in_mid_gap_eV": 1.25, "growth_for_these_energies": {"favours_the_defect": "most", "chemical_potentials_from_elements_at_0_K_eV": {"Be": -2.44}, "in_equilibrium_with": ["the phases into which the crystal would decompose, in its place", "elemental S", "solid BeS from the Materials Project"]}, "opposite_growth": {"chemical_potentials_from_elements_at_0_K_eV": {"Be": -1.96}, "in_equilibrium_with": ["the phases into which the crystal would decompose, in its place", "elemental Hg", "solid BeS from the Materials Project", "solid HgS from the Materials Project"], "adds_to_formation_energy_eV": 0.48}}, "structure": {"cell": {"a": 6.446, "b": 7.65, "c": 6.249}, "sites": [["Hg", "4a", 0.0867, 0.1249, 0], ["Be", "4a", 0.0701, 0.6254, 0.0065], ["S", "4a", 0.0507, 0.5936, 0.6683], ["S", "4a", 0.1122, 0.1553, 0.5956]], "relaxed_in": "r²SCAN", "starting_structure": "a calculated one from the Alexandria database"}, "ground_state": {"method": "r²SCAN", "program": "our DFT code", "energy_above_hull_meV_per_atom": 44, "magnetic_order": "none"}, "notes_on_the_results": {"notes": ["Aligned by the mean electrostatic potential, HSE06's valence-band top lies 0.40 eV below r²SCAN's, and its conduction-band bottom 0.19 eV above r²SCAN's, whose gap is 1.99 eV with the supercell's settings. These values leave out spin–orbit coupling, which hardly changes the ground state's gap. Unless it is said below, a deep level stays put while those edges move, so its depth changes by that edge's shift.", "The level (+4/+2) is where those two charges cross, but the charge +3 may be stable between them, since no state was found that holds its electron, but with a calculated band mass of 0.26 free-electron masses that would be bound too tightly for a hydrogen-like model. The charge of +2 may not be stable at all, since the state at a charge of +3 may lie lower. The level (+2/0) takes more than one electron at once, and there the charge +1 lies at most 0.69 eV higher (which is what a free hole adds to the charge of 0), so the size of any negative U isn't known. The level (0/−2) takes more than one electron at once (negative U), and there the charge −1 lies 0.31 eV higher with its hole self-trapped (and its self-interaction taken out).", "At a charge of −2, its 4 nearest S (at first 2.11 to 2.13 Å away) move about 0.05 Å outwards. At a charge of 0, one S atom nearby moves 1.1 Å, and then has 1 S at 2.08 Å. At a charge of +2, one S atom nearby moves 1.7 Å towards the site, and then has 2 S at 2.06 to 2.10 Å. At a charge of +4, one S atom nearby moves 1.7 Å towards the site, and then has 2 S at 1.99 to 2.07 Å, while one other S atom moves 1.7 Å towards the site, and 4 atoms have between them formed 3 S–S bonds of 1.99 to 2.09 Å.", "These energies put the crystal 44 meV per atom above its competing phases of other formulas, so it is taken as level with them, which narrows the chemical potentials' range or fixes them.", "The following capture's numbers are only for information, and aren't settled, since one of its two states is never stable. At a charge of −1 the defect can capture an electron from the conduction-band bottom, which frees 1.80 eV. The atoms then move, by 5.6 amu^½ Å in mass-weighted distance, and give 0.53 eV to phonons, so the emission peaks at 1.27 eV. Of that relaxation, 0.15 eV is the correction for the cell's size, mostly for the ions' polarisation beyond it. The motion and its forces are only those within the cell. By the forces that set off that motion, the phonons' mean energy is 35 meV, and so the Huang–Rhys factor is 15. That makes the band 0.32 eV wide at half its height in the cold, and 0.42 eV at 300 K. The two states' parabolas cross 0.75 eV up, which is the classical barrier to capture without light. Any error in HSE06's gap passes into these energies. This capture is at the level (−1/−2), 0.78 eV above the valence-band top and 1.80 eV below the conduction-band bottom. That isn't among the levels above, since the state at a charge of −1 misses being stable by 0.31 eV where it comes nearest. In that state the hole traps itself. 53% of its orbital is on one S, with 7% on another S nearby. The first S's bond to Be, of 2.05 Å, lengthens by 0.09 Å, and its 2 bonds to Hg, of 2.46 Å, lengthen by 0.11 Å. The S moves 0.20 Å relative to those neighbours.", "These further numbers aren't settled. A state at a charge of +3 isn't counted, since this method can't put a further, loosely held hole on the same footing as the trapped first one. If it is counted, then by r²SCAN's own states, at +4, +3, +2, +1, 0, −1 and −2, without the trapped one, the metastable (+4/+3) lies 0.37 eV above the valence-band top.", "With the Fermi level at the valence-band top, the formation energy is 3.05 eV at a charge of −1. By these runs that charge is never stable.", "With the Fermi level less than 0.06 eV above the valence-band top, or less than 0.67 eV below the conduction-band bottom, its energy is below zero, so it would form until it had pushed the Fermi level back.", "The size correction reaches 1.6 eV, so the energy at a charge of +4 is less sure. The level (+4/+2) lies inside r²SCAN's own valence band, and would leave the gap if it moved with that edge to HSE06's. Only the nearest neighbours are listed, so longer bonds may be left out. HSE06 often makes so wide a gap too narrow, by a few tenths of an eV or, in the widest, by over 2 eV, so levels may lie further from one edge or both than is given, and one just inside the true gap may be missed. The edges' error also passes into the formation energies of charged states, and of those with a shallow or localised carrier."], "on_the_method": {"known_error": "This sort of defect wasn't checked systematically, but donors' levels deeper than 0.1 eV were 0.4 eV from measured ones on average, and anion vacancies' 0.6 eV; formation energies were 0.5 eV off for Schottky and Frenkel pairs, nearly all in halides, and a like calculation of neutral oxygen vacancies was 0.8 eV off."}}, "run_times": {"this_property": ["Our DFT code, r²SCAN single point (16 atoms, 36 k-points): 13 s on 4 vCPUs (AMD EPYC).", "Our DFT code, HSE06 single point (16 atoms, 36 k-points): 59 s on 16 vCPUs (AMD EPYC).", "Our DFT code, r²SCAN single point with band energies (16 atoms, 64 k-points, bands at 4 k-points): 16 s on 4 vCPUs (AMD EPYC).", "Our DFT code, r²SCAN DFPT Γ-point phonons, permittivity and Born charges with their ground state (16 atoms, 54 k-points, further k-points of its own for the field's response): 54 s on 16 vCPUs (AMD EPYC).", "pydefect, finite-size charge corrections, 45 runs: 2 to 5 s each on 4 vCPUs, summing to 2.2 min.", "Its runs, timed or not, include those on the perfect crystal, and any on an element, but not those behind its hull of competing phases."]}}